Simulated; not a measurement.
{"formula": "Co4NiIr3", "space_group": "C2/m", "property": "Mössbauer parameters", "of": {"nucleus": "193Ir"}, "method": {"name": "r²SCAN", "program": "dft", "known_error": "These runs use the DFT code's usual PAW data, as the ground state did."}, "notes": ["The hyperfine field rests on the calculated magnetic order, leaves out its orbital and dipolar parts, which can be as large, and isn't given as a value. It has hardly been tested at this nucleus, and may be several times off.", "Spin–orbit coupling is left out, which can move the gradients at and beside Ir. In our tests it moved some heavy elements' by next to nothing, and Bi's in Bi₂Se₃ by over half.", "The gradients are those of the magnetic state, whose order, uneven filling of the orbitals or slight distortion can give a site a gradient or an asymmetry that the structure's symmetry forbids.", "The remaining notes are on the crystal's structure and ground state.", "r²SCAN puts the magnetic metals Cr, Fe and Co too low in energy beside many of their compounds, so one that has been made can seem unstable, most of all where that element is among its competing phases.", "The magnetic orders were compared without spin–orbit coupling, which is strong on Ir, and can change which is lowest.", "r²SCAN can give a metal moments that are too large, or that the real one lacks, and can choose the wrong order."], "values": {"sites": {"Ir1": {"isomer_shift_mm_per_s": 0.41, "quadrupole_splitting_mm_per_s": 0.68, "Vzz_1e21_V_per_m2": 4.09, "asymmetry": 0.73, "Vzz_axis": "at 42° to its shortest bond (to Co)", "contact_hyperfine_field_T": null}, "Ir2": {"isomer_shift_mm_per_s": 0.56, "quadrupole_splitting_mm_per_s": 0.28, "Vzz_1e21_V_per_m2": 1.82, "asymmetry": 0.23, "Vzz_axis": "at 35° to its shortest bond (to Co)", "contact_hyperfine_field_T": null}}, "mean_isomer_shift_mm_per_s": 0.51}, "structure": {"cell": {"a": 8.146, "b": 3.709, "c": 7.379, "beta": 116.89}, "sites": [["Co", "4i", 0.2484, 0, 0.3701], ["Co", "4i", 0.2505, 0, 0.8775], ["Ni", "2a", 0, 0, 0], ["Ir", "2c", 0, 0, 0.5], ["Ir", "4i", 0.4996, 0, 0.2398]], "relaxed_in": "r²SCAN", "starting_structure": "a calculated one from the Alexandria database"}, "ground_state": {"method": "r²SCAN", "program": "dft", "energy_above_hull_meV_per_atom": 67, "magnetic_order": "ferromagnetic"}, "notes_on_the_results": {"notes": ["The parameters are for atoms at rest. Velocities are for the γ ray of 73 keV. The splitting has the sign of eQVzz, for the ground level's tabulated quadrupole moment Q of +751 mb (Stone, IAEA, INDC(NDS)-0833, 2021). A site's number counts its element's sites in the structure's order.", "At Ir1 the calculation gives a contact hyperfine field of −86.3 T, counted as positive along the crystal's net spin moment.", "At Ir2 the calculation gives a contact hyperfine field of −80.1 T, counted as positive along the crystal's net spin moment.", "By Löwdin's projections in the DFT code, Ir1's d orbitals hold 8.06 electrons, and dxy + dx²−y² − (dxz + dyz)/2 − dz² is −0.15, with z along the axis of Vzz; Ir2's d orbitals hold 8.11 electrons, and dxy + dx²−y² − (dxz + dyz)/2 − dz² is −0.07, with z along the axis of Vzz. These counts move charge from anions to cations, so they compare only between sites with like neighbours, and to about 0.03 electron. A positive imbalance makes Vzz more positive, but uneven p orbitals, which aren't counted, often outweigh it.", "The isomer shift is against Ir metal, from the density at the nucleus by a straight line that is fitted to the measured shifts of 7 sites. So few sites make the known error itself unsure, and five of them are complex ions, which we calculated in salts of our own choice."]}, "run_times": {"this_property": ["r²SCAN single point with electric field gradients (8 atoms, 4,320 k-points, spin-polarised): 5.8 min on 16 vCPUs (Intel Xeon).", "r²SCAN single point with electric field gradients on a coarser k-mesh as a check (8 atoms, 1,944 k-points, spin-polarised): 90 s on 16 vCPUs (Intel Xeon).", "r²SCAN single point (8 atoms, 960 k-points, spin-polarised): 82 s on 16 vCPUs (AMD EPYC).", "Together these used 2.3 vCPU-hours."]}}